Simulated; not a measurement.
{"material": "Fm-3m HfO₂(110) on P4₂/n Ag₄SiO₄(111)", "family": "junctions of semiconductors and insulators", "design": {"substrate": "Ag4SiO4", "film": "HfO2 Fm-3m", "fit": 1}, "method": "One abrupt interface between two stoichiometric slabs in vacuum, at 0 K, with the film strained to the substrate. Indices are on the axes of each space group's standard setting. Each crystal was relaxed beforehand in r²SCAN+rVV10 in VASP. The learned potential PET-MAD ranked its faces and endings, and with D3 chose the arrangement, and but for magnetic metals and some other magnets set the film's thinning and inner displacements and each slab's far face, which DFT holds as they are. r²SCAN+rVV10 in our DFT code (PAW, 480 eV, dipole correction) relaxed up to 6 Å on each side of the interface, and the same atoms of each slab alone, for up to three pairs of endings. The values are those of the pair with the highest work of separation less the cost of its two cuts, which is the potential's less what the bare slabs gain in DFT. Band edges are those of the unstrained bulk crystals in HSE06, plus any spin–orbit shift from r²SCAN in VASP, lined up by the atoms' potentials in each slab's middle, and followed to the interface along any field there.", "check_against_measurements": {"summary": "The valence offsets were compared with published measurements on 103 pairs, whatever face was measured, and the conduction offsets on 40, many of them derived from measured gaps. They were 0.91 and 0.93 eV off (root mean square). Half of the valence offsets were within 0.38 eV, but 19 missed by over 1 eV, and the worst by 3.9 eV. Sorted afterwards, those with a face that is said to be made neutral by a partly filled plane, or with a warning of a field, did no better than predicting no change, and those with a gap of over 6 eV were about 1.2 eV off. The work and the dipole are unchecked. About a fifth of the library was added after this comparison: most of its magnets, ordered alloys and semimetals, every crystal of over 24 atoms, and those with Pr, Nd or a noble gas.", "properties": {"valence offset": {"bar": "missed, with a mean error in a change of 0.92 eV, against a bar of 0.35 and 1.76 for predicting no change", "least_change_taken_as_resolved": "0.95 eV"}, "conduction offset": {"bar": "missed, with a mean error in a change of 0.70 eV, against a bar of 0.35 and 1.42 for predicting no change", "least_change_taken_as_resolved": "0.95 eV"}}}, "known_limit": "Our DFT code often warns that a k-mesh, which is shifted off Γ, lacks the crystal's symmetry. For 107 bulk crystals with that warning, the HSE06 gaps were within 0.1 eV of VASP's. Its effect on the slabs is untested.", "warnings": ["Nothing tests how far the two crystals would react in time, or whether this interface could be grown. Other faces, endings or oxygen contents can give very different values."], "caution": "Some of these results are doubtful; see the notes after them.", "substrate": {"formula": "Ag4SiO4", "space_group": "P4_2/n", "lattice_lengths_A": [7.396, 7.396, 4.676], "face": "(111)", "cells_in_the_ending": 1, "outer_planes_before_relaxing": "O, AgO at 0.6 Å, AgSiO at 1.0 Å, AgO at 1.4 Å", "on_the_relaxed_bare_face": "each element's outermost atom lies at a depth of 0.0 Å for O, 0.4 Å for Ag and 0.9 Å for Si", "hse06_gap_eV": 1.8, "r2scan_rvv10_gap_without_spin_orbit_coupling_eV": 0.93, "spin_orbit_coupling_included": true, "bare_ionisation_energy_eV": 6.45, "bare_electron_affinity_eV": 4.66}, "film": {"formula": "HfO2", "space_group": "Fm-3m", "lattice_lengths_A": [5.038, 5.038, 5.038], "face": "(110)", "cells_in_the_ending": 1, "outer_planes_before_relaxing": "HfO₂, HfO₂ at 1.8 Å", "on_the_relaxed_bare_face": "each element's outermost atom lies at a depth of 0.0 Å for O and 0.4 Å for Hf", "note": "The lattice lengths are the unstrained crystal's, and the bare levels the strained film's.", "hse06_gap_eV": 5.43, "r2scan_rvv10_gap_without_spin_orbit_coupling_eV": 4.29, "spin_orbit_coupling_included": true, "bare_ionisation_energy_eV": 7.14, "bare_electron_affinity_eV": 1.71}, "fit": "4 cells of HfO₂(110) on 1 of Ag₄SiO₄(111), with [1-11] along [01-1], in 73.4 Å² and 258 atoms; the film is strained by +3.8% and −1.5% in the plane and +0.2% along its normal", "values": {"valence_offset_eV": -1.69, "conduction_offset_eV": 1.95, "work_of_separation_J_per_m2": 1.48, "shortest_distance_across_A": 2.05, "interface_dipole_eV": -1.0, "alignment": "straddling (type I), with the lower conduction edge in Ag₄SiO₄ and the higher valence edge in Ag₄SiO₄"}, "standard_errors": {}, "definitions": {"valence_offset_eV": "The film's valence edge less the substrate's.", "conduction_offset_eV": "The film's conduction edge less the substrate's.", "work_of_separation_J_per_m2": "The energy to part the interface into two relaxed slabs, with the film still strained.", "shortest_distance_across_A": "The shortest distance between an atom of the substrate and one of the film.", "interface_dipole_eV": "How far joining raises the film's levels against the substrate's, from where a common vacuum level puts them."}, "search": ["the learned potential PET-MAD, with D3's dispersion, relaxed 32 placings, and has a work of separation of 1.46 J/m² for this one", "Ag₄SiO₄ ends, before relaxing and in one cell of its face, in O, AgO at 0.6 Å, AgSiO at 1.0 Å, AgO at 1.4 Å", "HfO₂ ends, before relaxing and in one cell of its face, in HfO₂, HfO₂ at 1.8 Å"], "other_endings": [], "bonding": "shortest distance across 2.05 Å (Hf–O, the film's atom first); contacts within 1.17 times their covalent radii and 0.7 Å of both atoms' shortest: Hf–O 4.1 per nm² at 2.05–2.07 Å, O–Ag 8.2 per nm² at 2.12–2.44 Å, Hf–Ag 1.4 per nm² at 3.70 Å", "structure": {"cell_A": [[8.75, 0.0, 0.0], [-2.499, 8.386, 0.0], [0.0, 0.0, 57.6]], "symbols": "O Ag O O Ag Si O Ag Ag Ag Ag O Si Ag O O Ag O O Ag O O Ag Si O Ag Ag Ag Ag O Si Ag O O Ag O O Ag O O Ag Si O Ag Ag Ag Ag O Si Ag O O Ag O O Ag O O Ag Si O Ag Ag Ag Ag O Si Ag O O Ag O O Ag O O Ag Si O Ag Ag Ag Ag O Si Ag O O Ag O O Ag O O Ag Si O Ag Ag Ag Ag O Si Ag O O Ag O O Ag O O Ag Si O Ag Ag Ag Ag O Si Ag O O Ag O Hf O O Hf O O Hf O O Hf O O Hf O O Hf O O Hf O O Hf O O Hf O O Hf O O Hf O O Hf O O Hf O O Hf O O Hf O O Hf O O Hf O O Hf O O Hf O O Hf O O Hf O O Hf O O Hf O O Hf O O Hf O O Hf O O Hf O O Hf O O Hf O O Hf O O Hf O O Hf O O Hf O O Hf O O Hf O O Hf O O Hf O O Hf O O Hf O O Hf O O Hf O O Hf O O Hf O O Hf O O", "substrate_atoms": 126, "positions_from_the_learned_potential_A": [[5.31, 0.78, 6.94], [3.44, 0.18, 7.38], [7.31, 2.5, 7.55], [4.78, 3.38, 7.55], [0.13, 1.17, 7.78], [5.73, 2.07, 7.82], [-0.98, 8.0, 7.92], [2.67, 2.81, 8.04], [5.3, 5.15, 8.58], [-0.76, 4.13, 8.67], [2.08, 6.8, 9.26], [5.64, 1.65, 9.44], [-1.17, 7.32, 9.41], [4.44, 8.33, 9.71], [-0.21, 5.98, 9.5], [6.02, 6.89, 9.62], [3.79, 0.92, 10.25], [2.54, 3.1, 10.24], [1.82, 0.02, 10.54], [0.64, 2.37, 10.75], [4.68, 4.58, 10.99], [2.21, 5.55, 11.13], [6.28, 3.21, 11.22], [3.11, 4.21, 11.28], [7.61, 1.56, 11.52], [-0.22, 5.24, 11.59], [2.69, 7.34, 12.14], [5.46, 6.19, 12.12], [-0.36, 8.21, 12.65], [3.04, 3.58, 12.8], [7.5, 0.93, 13.02], [4.32, 1.89, 13.11], [5.91, 7.97, 13.16], [5.94, 0.55, 13.35], [1.3, 2.72, 13.63], [0.06, 4.94, 13.72], [8.06, 2.05, 14.07], [6.82, 4.27, 14.16], [2.18, 6.44, 14.44], [-0.29, 7.41, 14.63], [3.8, 5.1, 14.68], [0.62, 6.06, 14.77], [5.08, 3.41, 14.99], [5.98, 7.17, 15.14], [2.66, 0.85, 15.61], [2.97, 8.0, 15.67], [-0.36, 1.69, 16.13], [0.54, 5.44, 16.28], [5.0, 2.8, 16.51], [1.82, 3.75, 16.59], [5.91, 1.44, 16.64], [3.44, 2.42, 16.84], [-1.2, 4.59, 17.12], [6.31, 6.8, 17.2], [5.56, 3.92, 17.56], [4.32, 6.13, 17.64], [-0.32, 8.3, 17.92], [8.46, 0.89, 18.12], [1.3, 6.97, 18.17], [-1.88, 7.92, 18.25], [2.58, 5.27, 18.48], [5.98, 0.65, 18.63], [0.16, 2.72, 19.09], [2.97, 1.48, 19.15], [5.89, 3.55, 19.62], [-1.96, 7.31, 19.77], [2.5, 4.66, 20.0], [-0.68, 5.62, 20.08], [3.41, 3.31, 20.13], [0.94, 4.28, 20.33], [5.05, 6.45, 20.61], [6.31, 0.28, 20.69], [3.07, 5.78, 21.05], [1.82, 8.0, 21.13], [-0.32, 1.78, 21.41], [5.96, 2.75, 21.61], [1.3, 0.44, 21.65], [6.87, 1.4, 21.74], [0.08, 7.14, 21.97], [3.49, 2.51, 22.11], [6.41, 4.58, 22.58], [0.47, 3.34, 22.64], [3.39, 5.41, 23.11], [6.8, 0.78, 23.25], [-0.0, 6.52, 23.48], [5.57, 7.48, 23.57], [0.91, 5.17, 23.62], [-1.56, 6.14, 23.81], [2.55, 8.31, 24.09], [3.81, 2.14, 24.17], [0.57, 7.64, 24.53], [1.82, 1.47, 24.61], [5.93, 3.64, 24.89], [3.46, 4.61, 25.09], [7.56, 2.31, 25.14], [4.38, 3.26, 25.22], [0.08, 0.61, 25.45], [0.99, 4.37, 25.6], [3.87, 6.33, 26.24], [6.69, 5.23, 26.08], [0.85, 7.19, 26.63], [4.27, 2.65, 26.72], [6.21, 8.33, 26.94], [5.62, 0.93, 26.79], [-1.59, 7.02, 27.04], [4.67, 7.96, 27.27], [2.51, 1.6, 27.44], [1.36, 3.95, 27.76], [0.49, 1.02, 28.07], [-0.67, 3.27, 27.96], [3.22, 5.6, 28.71], [0.67, 6.38, 28.6], [4.95, 4.35, 28.27], [1.67, 5.13, 28.88], [6.25, 2.65, 28.9], [-1.56, 6.16, 29.14], [0.64, 7.95, 30.35], [4.5, 6.22, 30.35], [0.18, 0.44, 30.08], [1.32, 4.57, 30.38], [5.36, 1.51, 29.73], [2.12, 2.35, 30.06], [6.49, 0.63, 30.54], [4.4, 0.61, 28.81], [6.87, 3.93, 30.6], [4.34, 2.47, 30.61], [6.49, 5.91, 50.28], [-0.07, 5.91, 50.58], [1.59, 8.13, 50.66], [0.75, 7.0, 49.06], [2.51, 0.57, 48.83], [1.3, 4.82, 48.7], [0.99, 4.41, 46.69], [0.51, 6.68, 46.93], [4.59, 0.42, 46.77], [1.13, 7.52, 45.04], [3.32, 7.53, 45.04], [-1.06, 7.52, 45.04], [0.97, 4.38, 43.26], [0.35, 6.48, 43.26], [4.4, 0.18, 43.26], [1.13, 7.52, 41.47], [3.32, 7.53, 41.47], [1.75, 5.42, 41.47], [0.97, 4.38, 39.69], [0.35, 6.48, 39.69], [4.4, 0.18, 39.69], [1.13, 7.52, 37.91], [3.32, 7.53, 37.91], [1.75, 5.42, 37.91], [0.93, 4.33, 36.2], [0.16, 6.22, 36.12], [1.73, 8.32, 36.05], [1.37, 7.85, 34.03], [3.71, 7.92, 34.27], [2.1, 5.94, 34.07], [1.31, 4.76, 32.47], [0.48, 6.76, 32.26], [4.66, 0.52, 32.53], [0.55, 3.81, 50.28], [2.74, 3.81, 50.58], [4.4, 6.04, 50.66], [3.56, 4.91, 49.06], [2.83, 6.86, 48.83], [4.12, 2.72, 48.7], [3.8, 2.31, 46.69], [3.32, 4.59, 46.93], [4.9, 6.71, 46.77], [3.94, 5.43, 45.04], [6.13, 5.43, 45.04], [1.75, 5.42, 45.04], [3.78, 2.28, 43.26], [3.16, 4.38, 43.26], [4.72, 6.47, 43.26], [3.94, 5.43, 41.47], [6.13, 5.43, 41.47], [4.56, 3.32, 41.47], [3.78, 2.28, 39.69], [3.16, 4.38, 39.69], [4.72, 6.47, 39.69], [3.94, 5.43, 37.91], [6.13, 5.43, 37.91], [4.56, 3.32, 37.91], [3.76, 2.25, 36.22], [2.95, 4.12, 36.13], [4.54, 6.21, 36.06], [4.18, 5.75, 34.0], [6.49, 5.89, 34.29], [4.95, 3.84, 34.22], [4.1, 2.68, 32.65], [3.38, 4.63, 32.38], [5.02, 6.76, 32.37], [3.68, 8.0, 50.28], [5.87, 8.01, 50.58], [1.28, 1.85, 50.66], [0.43, 0.71, 49.06], [-0.3, 2.67, 48.83], [-1.51, 6.91, 48.7], [-1.82, 6.5, 46.69], [0.19, 0.4, 46.93], [1.77, 2.52, 46.77], [0.81, 1.23, 45.04], [3.01, 1.24, 45.04], [7.37, 1.23, 45.04], [-1.84, 6.47, 43.26], [0.04, 0.19, 43.26], [1.59, 2.28, 43.26], [0.81, 1.23, 41.47], [3.01, 1.24, 41.47], [-1.06, 7.52, 41.47], [-1.84, 6.47, 39.69], [0.04, 0.19, 39.69], [1.59, 2.28, 39.69], [0.81, 1.23, 37.91], [3.01, 1.24, 37.91], [-1.06, 7.52, 37.91], [-1.88, 6.44, 36.25], [6.09, 8.3, 36.18], [1.38, 2.05, 36.03], [1.09, 1.61, 33.98], [3.3, 1.71, 34.3], [-0.73, 8.03, 34.14], [-1.56, 6.85, 32.67], [0.24, 0.41, 32.22], [1.85, 2.62, 32.39], [3.36, 1.72, 50.28], [5.56, 1.72, 50.58], [7.21, 3.94, 50.66], [6.37, 2.81, 49.06], [5.64, 4.76, 48.83], [6.93, 0.62, 48.7], [6.62, 0.21, 46.69], [6.13, 2.49, 46.93], [-1.04, 4.61, 46.77], [6.75, 3.33, 45.04], [0.19, 3.33, 45.04], [4.56, 3.32, 45.04], [6.6, 0.18, 43.26], [5.98, 2.28, 43.26], [-1.22, 4.37, 43.26], [6.75, 3.33, 41.47], [0.19, 3.33, 41.47], [7.37, 1.23, 41.47], [6.6, 0.18, 39.69], [5.98, 2.28, 39.69], [-1.22, 4.37, 39.69], [6.75, 3.33, 37.91], [0.19, 3.33, 37.91], [7.37, 1.23, 37.91], [6.57, 0.14, 36.22], [5.79, 2.02, 36.13], [7.37, 4.12, 36.06], [7.03, 3.65, 34.04], [0.51, 3.83, 34.2], [7.79, 1.69, 34.15], [6.81, 0.57, 32.59], [6.2, 2.55, 32.47], [-1.03, 4.75, 32.35]], "relaxed_positions_A": [[5.31, 0.78, 6.94], [3.44, 0.18, 7.38], [7.31, 2.5, 7.55], [4.78, 3.38, 7.55], [0.13, 1.17, 7.78], [5.73, 2.07, 7.82], [-0.98, 8.0, 7.92], [2.67, 2.81, 8.04], [5.3, 5.15, 8.58], [-0.76, 4.13, 8.67], [2.08, 6.8, 9.26], [5.64, 1.65, 9.44], [-1.17, 7.32, 9.41], [4.44, 8.33, 9.71], [-0.21, 5.98, 9.5], [6.02, 6.89, 9.62], [3.79, 0.92, 10.25], [2.54, 3.1, 10.24], [1.82, 0.02, 10.54], [0.64, 2.37, 10.75], [4.68, 4.58, 10.99], [2.21, 5.55, 11.13], [6.28, 3.21, 11.22], [3.11, 4.21, 11.28], [7.61, 1.56, 11.52], [-0.22, 5.24, 11.59], [2.69, 7.34, 12.14], [5.46, 6.19, 12.12], [-0.36, 8.21, 12.65], [3.04, 3.58, 12.8], [7.5, 0.93, 13.02], [4.32, 1.89, 13.11], [5.91, 7.97, 13.16], [5.94, 0.55, 13.35], [1.3, 2.72, 13.63], [0.06, 4.94, 13.72], [8.06, 2.05, 14.07], [6.82, 4.27, 14.16], [2.18, 6.44, 14.44], [-0.29, 7.41, 14.63], [3.8, 5.1, 14.68], [0.62, 6.06, 14.77], [5.08, 3.41, 14.99], [5.98, 7.17, 15.14], [2.66, 0.85, 15.61], [2.97, 8.0, 15.67], [-0.36, 1.69, 16.13], [0.54, 5.44, 16.28], [5.0, 2.8, 16.51], [1.82, 3.75, 16.59], [5.91, 1.44, 16.64], [3.44, 2.42, 16.84], [-1.2, 4.59, 17.12], [6.31, 6.8, 17.2], [5.56, 3.92, 17.56], [4.32, 6.13, 17.64], [-0.32, 8.3, 17.92], [8.46, 0.89, 18.12], [1.3, 6.97, 18.17], [-1.88, 7.92, 18.25], [2.58, 5.27, 18.48], [5.98, 0.65, 18.63], [0.16, 2.72, 19.09], [2.97, 1.48, 19.15], [5.89, 3.55, 19.62], [-1.96, 7.31, 19.77], [2.5, 4.66, 20.0], [-0.68, 5.62, 20.08], [3.41, 3.31, 20.13], [0.94, 4.28, 20.33], [5.05, 6.45, 20.61], [6.31, 0.28, 20.69], [3.07, 5.78, 21.05], [1.82, 8.0, 21.13], [-0.32, 1.78, 21.41], [5.96, 2.75, 21.61], [1.3, 0.44, 21.65], [6.87, 1.4, 21.74], [0.08, 7.14, 21.97], [3.49, 2.51, 22.11], [6.41, 4.58, 22.58], [0.47, 3.34, 22.64], [3.39, 5.41, 23.11], [6.8, 0.78, 23.25], [0.0, 6.52, 23.48], [5.57, 7.48, 23.57], [0.91, 5.17, 23.62], [-1.56, 6.14, 23.81], [2.55, 8.31, 24.09], [3.81, 2.14, 24.17], [0.57, 7.64, 24.53], [1.82, 1.47, 24.61], [5.93, 3.64, 24.89], [3.46, 4.61, 25.09], [7.56, 2.31, 25.14], [4.38, 3.26, 25.22], [0.08, 0.61, 25.45], [0.99, 4.37, 25.6], [3.84, 6.35, 26.22], [6.69, 5.21, 26.09], [0.85, 7.22, 26.63], [4.27, 2.65, 26.72], [6.2, 8.32, 26.94], [5.57, 0.89, 26.79], [-1.6, 7.01, 27.02], [4.66, 7.95, 27.28], [2.51, 1.61, 27.44], [1.38, 3.94, 27.77], [0.5, 1.0, 28.07], [-0.65, 3.24, 27.92], [3.21, 5.63, 28.7], [0.63, 6.37, 28.6], [4.88, 4.3, 28.33], [1.66, 5.14, 28.88], [6.26, 2.63, 28.87], [-1.62, 6.09, 29.07], [0.58, 7.93, 30.33], [4.42, 6.22, 30.37], [0.21, 0.44, 30.09], [1.35, 4.59, 30.4], [5.38, 1.51, 29.74], [2.16, 2.34, 30.05], [6.51, 0.65, 30.56], [4.4, 0.6, 28.86], [6.93, 3.88, 30.57], [4.39, 2.5, 30.63], [6.52, 5.93, 50.27], [-0.04, 5.94, 50.58], [1.62, 8.16, 50.66], [0.77, 7.03, 49.06], [2.54, 0.6, 48.83], [1.33, 4.84, 48.7], [1.02, 4.43, 46.68], [0.54, 6.71, 46.93], [4.61, 0.44, 46.77], [1.16, 7.55, 45.04], [3.35, 7.55, 45.04], [-1.03, 7.54, 45.04], [1.0, 4.4, 43.26], [0.38, 6.5, 43.26], [4.43, 0.2, 43.26], [1.16, 7.55, 41.47], [3.35, 7.55, 41.47], [1.78, 5.45, 41.47], [1.0, 4.4, 39.69], [0.38, 6.5, 39.69], [4.43, 0.2, 39.69], [1.16, 7.55, 37.9], [3.35, 7.55, 37.9], [1.78, 5.45, 37.9], [0.96, 4.35, 36.19], [0.18, 6.24, 36.12], [1.76, 8.34, 36.05], [1.38, 7.86, 34.04], [3.73, 7.92, 34.27], [2.11, 5.94, 34.08], [1.33, 4.77, 32.46], [0.5, 6.78, 32.29], [4.68, 0.53, 32.55], [0.58, 3.84, 50.27], [2.77, 3.84, 50.58], [4.43, 6.06, 50.66], [3.59, 4.93, 49.06], [2.85, 6.88, 48.83], [4.14, 2.75, 48.7], [3.83, 2.33, 46.68], [3.35, 4.61, 46.93], [4.93, 6.73, 46.77], [3.97, 5.45, 45.04], [6.16, 5.46, 45.04], [1.78, 5.45, 45.04], [3.81, 2.31, 43.26], [3.19, 4.41, 43.26], [4.75, 6.49, 43.26], [3.97, 5.45, 41.47], [6.16, 5.46, 41.47], [4.59, 3.35, 41.47], [3.81, 2.31, 39.69], [3.19, 4.41, 39.69], [4.75, 6.49, 39.69], [3.97, 5.45, 37.9], [6.16, 5.46, 37.9], [4.59, 3.35, 37.9], [3.79, 2.28, 36.21], [2.98, 4.14, 36.12], [4.57, 6.22, 36.06], [4.19, 5.76, 34.01], [6.5, 5.88, 34.29], [4.96, 3.84, 34.24], [4.11, 2.69, 32.65], [3.41, 4.65, 32.39], [5.05, 6.76, 32.35], [3.71, 8.03, 50.27], [5.9, 8.03, 50.58], [1.31, 1.87, 50.66], [0.46, 0.74, 49.06], [-0.27, 2.69, 48.83], [-1.48, 6.94, 48.7], [-1.79, 6.53, 46.68], [0.22, 0.42, 46.93], [1.8, 2.54, 46.77], [0.84, 1.26, 45.04], [3.04, 1.26, 45.04], [7.4, 1.25, 45.04], [-1.81, 6.5, 43.26], [0.07, 0.21, 43.26], [1.62, 2.3, 43.26], [0.84, 1.26, 41.47], [3.04, 1.26, 41.47], [-1.03, 7.54, 41.47], [-1.81, 6.5, 39.69], [0.07, 0.21, 39.69], [1.62, 2.3, 39.69], [0.84, 1.26, 37.9], [3.04, 1.26, 37.9], [-1.03, 7.54, 37.9], [-1.85, 6.46, 36.24], [6.12, 8.32, 36.18], [1.4, 2.08, 36.03], [1.1, 1.63, 33.98], [3.3, 1.71, 34.29], [-0.72, 8.03, 34.16], [-1.54, 6.87, 32.69], [0.25, 0.43, 32.23], [1.87, 2.63, 32.39], [3.39, 1.74, 50.27], [5.58, 1.74, 50.58], [7.24, 3.97, 50.66], [6.4, 2.84, 49.06], [5.67, 4.79, 48.83], [6.96, 0.65, 48.7], [6.65, 0.24, 46.68], [6.16, 2.52, 46.93], [-1.01, 4.64, 46.77], [6.78, 3.35, 45.04], [0.22, 3.36, 45.04], [4.59, 3.35, 45.04], [6.62, 0.21, 43.26], [6.0, 2.31, 43.26], [-1.19, 4.4, 43.26], [6.78, 3.35, 41.47], [0.22, 3.36, 41.47], [7.4, 1.25, 41.47], [6.62, 0.21, 39.69], [6.0, 2.31, 39.69], [-1.19, 4.4, 39.69], [6.78, 3.35, 37.9], [0.22, 3.36, 37.9], [7.4, 1.25, 37.9], [6.6, 0.16, 36.21], [5.81, 2.03, 36.13], [7.39, 4.14, 36.07], [7.05, 3.67, 34.05], [0.51, 3.84, 34.19], [7.81, 1.69, 34.17], [6.83, 0.59, 32.6], [6.22, 2.57, 32.5], [-1.04, 4.77, 32.33]], "largest_force_eV_per_A": 0.064}, "notes_on_the_results": {"warnings": ["The joined cell has rearranged, moving an atom of O in Ag₄SiO₄ by 2.6 Å, and another search could end elsewhere.", "The crystals have begun to react or mix, and the values include that. These atoms have lost at least half of their shortest bonds to their own crystal, and are bonded to the other: 2 Ag of Ag₄SiO₄ (from O to O).", "The calculated cell of Ag₄SiO₄ differs in shape from its measured one by over 5%, so the fit and the strains may not be the real crystal's."]}, "run_times": ["structure search with the learned potential PET-MAD and D3 (258 atoms): 1,148 s on 16 vCPUs (AMD EPYC).", "r²SCAN+rVV10 potentials and edges of a bulk crystal in our DFT code, 2 runs (3 to 18 atoms): 7 to 8 s each on 16 vCPUs (AMD EPYC, Intel Xeon).", "HSE06 band edges of a bulk crystal in our DFT code, 2 runs (3 to 18 atoms): 8 to 10 s each on 16 vCPUs (AMD EPYC, Intel Xeon).", "r²SCAN+rVV10 relaxation of a slab in our DFT code, 3 runs (126 to 258 atoms): 127 to 827 s each on 16 vCPUs (Intel Xeon).", "r²SCAN+rVV10 single point of a slab in our DFT code (258 atoms): 654 s on 60 vCPUs (Intel Xeon).", "r²SCAN+rVV10 single point of a slab in our DFT code, 2 runs (126 to 132 atoms): 309 to 381 s each on 16 vCPUs (Intel Xeon)."]}